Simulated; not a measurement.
{"formula": "C7H5ClN4", "space_group": "P-1", "property": "electric field gradients and quadrupole couplings", "method": {"name": "r²SCAN+rVV10", "program": "dft", "known_error": "In our tests on 74 crystals, 83 quadrupole couplings of various elements lay typically 10% from the measured ones, and within 25% four times in five, though small ones can be far off."}, "notes": ["The gradients are for atoms at rest. Vzz is the tensor's principal value of largest size. A coupling is the size of eQVzz/h, for the isotope's tabulated quadrupole moment Q (Stone, IAEA, INDC(NDS)-0833, 2021). A site's number counts its element's sites in the structure's order.", "Our tests had no ²H, and no ¹⁴N in a molecule. Where water or a CH₃, NH₃ or NH₄ group turns, a measured coupling is an average, and can be far smaller.", "The remaining notes are on the crystal's structure and ground state.", "In a crystal of molecules, the gap in r²SCAN+rVV10 was typically 35 to 45% narrower than by G₀W₀ in our tests."], "caution": "Some of these results are doubtful; see the notes after them.", "values": {"sites": {"C1": {"Vzz_1e21_V_per_m2": 3.47, "asymmetry": 0.38}, "C2": {"Vzz_1e21_V_per_m2": 3.48, "asymmetry": 0.29}, "C3": {"Vzz_1e21_V_per_m2": 1.98, "asymmetry": 0.82}, "C4": {"Vzz_1e21_V_per_m2": 1.64, "asymmetry": 0.27}, "C5": {"Vzz_1e21_V_per_m2": -2.38, "asymmetry": 0.32}, "C6": {"Vzz_1e21_V_per_m2": -3.01, "asymmetry": 0.02}, "C7": {"Vzz_1e21_V_per_m2": -2.79, "asymmetry": 0.58}, "H1": {"Vzz_1e21_V_per_m2": 2.82, "asymmetry": 0.03, "isotope": "2H", "quadrupole_coupling_size_MHz": 0.195, "highest_NQR_line_MHz": 0.147}, "H2": {"Vzz_1e21_V_per_m2": 2.66, "asymmetry": 0.02, "isotope": "2H", "quadrupole_coupling_size_MHz": 0.184, "highest_NQR_line_MHz": 0.139}, "H3": {"Vzz_1e21_V_per_m2": 3.0, "asymmetry": 0.06, "isotope": "2H", "quadrupole_coupling_size_MHz": 0.207, "highest_NQR_line_MHz": 0.159}, "H4": {"Vzz_1e21_V_per_m2": 2.96, "asymmetry": 0.07, "isotope": "2H", "quadrupole_coupling_size_MHz": 0.205, "highest_NQR_line_MHz": 0.157}, "H5": {"Vzz_1e21_V_per_m2": 2.77, "asymmetry": 0.07, "isotope": "2H", "quadrupole_coupling_size_MHz": 0.192, "highest_NQR_line_MHz": 0.147}, "N1": {"Vzz_1e21_V_per_m2": -8.84, "asymmetry": 0.9, "isotope": "14N", "quadrupole_coupling_size_MHz": 4.37, "highest_NQR_line_MHz": 4.26}, "N2": {"Vzz_1e21_V_per_m2": -6.53, "asymmetry": 0.44, "isotope": "14N", "quadrupole_coupling_size_MHz": 3.23, "highest_NQR_line_MHz": 2.78}, "N3": {"Vzz_1e21_V_per_m2": -10.2, "asymmetry": 0.24, "isotope": "14N", "quadrupole_coupling_size_MHz": 5.06, "highest_NQR_line_MHz": 4.09}, "N4": {"Vzz_1e21_V_per_m2": -10.8, "asymmetry": 0.13, "isotope": "14N", "quadrupole_coupling_size_MHz": 5.35, "highest_NQR_line_MHz": 4.18}, "Cl": {"Vzz_1e21_V_per_m2": 34.8, "asymmetry": 0.14, "Vzz_axis": "towards a neighbouring C", "isotope": "35Cl", "quadrupole_coupling_size_MHz": 68.8, "highest_NQR_line_MHz": 34.5}}}, "structure": {"cell": {"a": 5.614, "b": 6.177, "c": 11.011, "alpha": 81.87, "beta": 77.72, "gamma": 86.98}, "sites": [["C", "2i", 0.0234, 0.2549, 0.4631], ["C", "2i", 0.1106, 0.2766, 0.3359], ["C", "2i", 0.1164, 0.8088, 0.1544], ["C", "2i", 0.1192, 0.2051, 0.8692], ["C", "2i", 0.1979, 0.2425, 0.5378], ["C", "2i", 0.2716, 0.2246, 0.753], ["C", "2i", 0.3633, 0.2838, 0.2952], ["H", "2i", 0.0115, 0.711, 0.7289], ["H", "2i", 0.1697, 0.7515, 0.4957], ["H", "2i", 0.1696, 0.2024, 0.9585], ["H", "2i", 0.2885, 0.8272, 0.0882], ["H", "2i", 0.4668, 0.2379, 0.7224], ["N", "2i", 0.1132, 0.7972, 0.2758], ["N", "2i", 0.1262, 0.2227, 0.6684], ["N", "2i", 0.4361, 0.2502, 0.493], ["N", "2i", 0.4799, 0.729, 0.6305], ["Cl", "2i", 0.4888, 0.3149, 0.1361]], "relaxed_in": "r²SCAN+rVV10", "starting_structure": "a measured one from the Crystallography Open Database"}, "ground_state": {"method": "r²SCAN+rVV10", "program": "dft", "energy_above_hull_meV_per_atom": 396, "magnetic_order": "none"}, "notes_on_the_results": {"notes": ["By Löwdin's projections, Cl's p orbital along the axis of Vzz holds 1.27 electrons, and the two across it 1.93 each on average. These counts move charge from anions to cations, so they compare only between sites with like neighbours, and to about 0.03 electron. In our tests such counts followed large changes of a gradient, but not always those of about 10%.", "Where the asymmetry is near 1, Vzz's sign and axis say little.", "The remaining notes are on the crystal's structure and ground state.", "Its volume ends 8% smaller than in the measured structure from which it began. The calculation leaves out thermal and zero-point expansion."]}, "run_times": {"this_property": ["r²SCAN+rVV10 single point with electric field gradients (34 atoms, 108 k-points): 12 s on 16 vCPUs (AMD EPYC).", "r²SCAN+rVV10 single point (34 atoms, 108 k-points): 16 s on 16 vCPUs (AMD EPYC).", "Together these used 7.5 vCPU-minutes."]}}